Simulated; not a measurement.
{"formula": "NpHIBr", "space_group": "R3m", "property": "electric field gradients and quadrupole couplings", "method": {"name": "r²SCAN+rVV10", "program": "dft", "known_error": "In our tests on 74 crystals, none a known magnet or with a U, 83 quadrupole couplings lay typically 10% from the measured ones, but small ones can be far off, and in four salts with nearly degenerate d orbitals Fe's Mössbauer splittings were mostly 1.6 to 3 times too large."}, "notes": ["The gradients are for atoms at rest. Vzz is the tensor's principal value of largest size. A coupling is the size of eQVzz/h, for the isotope's tabulated quadrupole moment Q (Stone, IAEA, INDC(NDS)-0833, 2021).", "Spin–orbit coupling is left out, which can move the gradients at and beside Np and I. In our tests it moved some heavy elements' by next to nothing, and Bi's in Bi₂Se₃ by over half.", "The gradients are those of the magnetic state, whose order, uneven filling of the orbitals or slight distortion can give a site a gradient or an asymmetry that the structure's symmetry forbids. Where it makes a site's atoms differ, the largest is given. An NQR line leaves out the hyperfine field of that order, which would split it.", "Our tests had no ²H.", "The remaining notes are on the crystal's structure and ground state.", "A partly filled 5f shell has several states in r²SCAN, and a calculation can end in one that is up to 0.1 eV per atom above the lowest, with another gap and another ranking of the magnetic orders.", "The ground state's moments on neptunium are the spins alone, without the orbital moments that spin–orbit coupling brings. The real moments on neptunium, and their order, may be quite different, or they may vanish.", "r²SCAN puts the filled 5f levels of neptunium too high and the empty ones too low, so the real gap may be much wider than r²SCAN's, as it was by 1.5 to 2 eV in our tests of three dioxides.", "With spin–orbit coupling a gap in r²SCAN+rVV10 is usually too narrow, so it needn't be nearer the real one than the gap without.", "r²SCAN+rVV10 can choose the wrong magnetic order, or give one to a crystal that really has none."], "structure": {"cell": {"a": 4.031, "c": 22.191}, "sites": [["Np", "3a", 0, 0, 0], ["H", "3a", 0, 0, 0.336], ["I", "3a", 0, 0, 0.7654], ["Br", "3a", 0, 0, 0.5805]], "relaxed_in": "r²SCAN+rVV10", "starting_structure": "a calculated one from the Alexandria database"}, "values": {"sites": {"Np": {"Vzz_1e21_V_per_m2": null}, "H": {"Vzz_1e21_V_per_m2": -0.42, "asymmetry": 0.04, "isotope": "2H", "quadrupole_coupling_size_MHz": 0.029, "highest_NQR_line_MHz": 0.022}, "I": {"Vzz_1e21_V_per_m2": 8.58, "asymmetry": 0.02, "isotope": "127I", "quadrupole_coupling_size_MHz": 143, "highest_NQR_line_MHz": 42.8}, "Br": {"Vzz_1e21_V_per_m2": 3.39, "asymmetry": 0.02, "Vzz_axis": "along c", "isotope": "79Br", "quadrupole_coupling_size_MHz": 25.3, "highest_NQR_line_MHz": 12.6}}}, "ground_state": {"method": "r²SCAN+rVV10", "program": "dft", "energy_above_hull_meV_per_atom": 0, "magnetic_order": "antiferromagnetic"}, "notes_on_the_results": {"notes": ["In 10²¹ V/m², Vzz comes out as +17.1 (asymmetry 0.04) at Np. That isn't given as a value, since the f shell may be partly filled, and this calculation can't be relied on for which of its orbitals are filled.", "Among the atoms of Br, Vzz lies along 2 different directions.", "By Löwdin's projections, Br's p orbital along the axis of Vzz holds 1.74 electrons, and the two across it 1.76 each on average. These counts move charge from anions to cations, so they compare only between sites with like neighbours, and to about 0.03 electron. In our tests an imbalance of under 0.2 electron followed the gradient poorly."]}, "run_times": {"this_property": ["r²SCAN+rVV10 single point with electric field gradients (16 atoms, 128 k-points, spin-polarised): 2.1 min on 16 vCPUs (Intel Xeon).", "r²SCAN+rVV10 single point (16 atoms, 128 k-points, spin-polarised): 2.4 min on 16 vCPUs (Intel Xeon).", "Together these used 73 vCPU-minutes."]}}